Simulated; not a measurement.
{"material": "amorphous SiO₂/largely crystalline HfO₂ with an oxide layer of 75% Y and 25% Nb", "family": "dipole layers between amorphous silica and largely crystalline hafnia", "design": {"dopant": "Nb", "codopant": "Y", "share": 75}, "added_cations_1e14_per_cm2": {"Nb": 1.81, "Y": 5.44}, "method": "Learned potentials made this structure. NEP89 quenched the two films, and PET-MAD relaxed them, and then, with every mass set to 25 u, melted the middle of the stack at 5000 K, held it at 3200 K for 4.5 ps, cooled it to 1400 K in 9 ps and then to 100 K, and relaxed it. r²SCAN at 500 eV (PAW, Γ point, dipole correction) then relaxed it for up to 12 steps, towards 0.12 eV/Å. Atoms tagged 0 stayed where the potentials put them, and those tagged 2 moved as one body. The undoped stacks' and crystalline oxides' values were calculated beforehand in the DFT code, with the same PAW files. A threshold shift is the vacuum step of a blank, which is the same stack with a layer of HfO₂, less this stack's.", "check_against_measurements": "This method missed its check: for six elements, differences between mean shifts were 0.32 V off, where 0.25 was allowed and predicting no change gives 0.44. That supports a large change's direction, and not its size. The other quantities are unchecked. No measured shift was compared for Nb. Measured with Y alone, in other stacks: −0.14 V for 0.1 nm of its oxide, and −0.22 V for 0.7 nm (Zheng et al., IEEE Transactions on Electron Devices, 2022).", "limits": "There is no silicon channel, gate metal or fixed charge, and the layer was put at the interface by hand. The potentials have no explicit long-range electrostatics. PET-MAD's energies favour large dipoles more than r²SCAN's do, so it probably exaggerates differences between layers. The slab's free faces can set its gap. The melt's height is fixed by an assumed volume for each oxide, which the added thickness mostly repeats.", "note": "This is one small glass. Its step scatters from glass to glass by 0.6 to 1.2 V, depending on the layer, so only the mean of many is a prediction. A state's shares are as the DFT code divides it among the atoms, and another division would give other shares.", "zero_of_the_shifts": "The blank only adds HfO₂ to HfO₂, which should shift nothing, yet its vacuum step lies 0.26 ± 0.05 V from that of the stack with no layer, for an unknown cause. So the zero of these shifts is unsure by about that much, and those from the blank were mostly more negative than the measured ones.", "threshold_shift_of_all_cells_V": {"mean": -0.374, "standard_error": 0.071, "cells": 128, "mean_from_the_stack_with_no_layer": -0.109}, "r2SCAN": {"vacuum_step_hafnia_less_silica_eV": -0.138, "slab_gap_eV": 3.906, "highest_filled_state_shares": {"O": 0.96, "Si": 0.0, "Hf": 0.02, "Y": 0.02, "Nb": 0.01}, "lowest_empty_state_shares": {"O": 0.38, "Si": 0.07, "Hf": 0.03, "Y": 0.03, "Nb": 0.49}, "threshold_shift_V": -1.558, "largest_force_left_eV_per_angstrom": 0.083, "dopants": {"Nb": {"effective_coordination_number": 4.4, "oxygen_bond_angstrom": 1.914, "share_of_its_oxygens_on_Si": 0.2, "share_of_its_oxygens_on_Hf": 0.4}, "Y": {"effective_coordination_number": 5.0, "oxygen_bond_angstrom": 2.237, "share_of_its_oxygens_on_Si": 0.35, "share_of_its_oxygens_on_Hf": 0.62}}, "Si_O_Si_bridges": 42, "oxygens_on_one_Si": 11, "O_O_bonds": 0}, "structure_from_the_learned_potentials": {"cell_angstrom": [10.5, 10.5, 29.0], "elements": "O O O O O Si Si O O O O O O O Si O O Si O O O Si Si Si Si O O Si O O O Si O Si O O O O O O O Si O O O Si O Si O O Si Si O O Si O Si O O Si Si O O O Si O Si O O Si O Si O O O O Hf Hf O Hf Hf O O O O O O O O Hf O O Hf Hf O Hf O Hf Hf O O O Hf O Hf Hf O Hf O Hf O O O O Hf O Hf Hf O Hf O Hf O Hf O O O O O O O O O O O O O O O Hf Hf Hf O O O Y O O O O Y O O O Nb Y Y O O Nb O Y O O O Y", "tags": "0001000011000001111000010111010011111001001001101011111011010011100111102112122122111112222121222111112112221121221212221112111222121122212121121111111111111111111111", "positions_angstrom": [[8.595, 2.858, 5.009], [7.49, 2.323, 7.32], [4.572, 2.184, 7.604], [2.174, 4.395, 18.305], [8.938, 7.068, 8.261], [7.246, 3.088, 5.91], [4.482, 1.883, 6.015], [7.182, 4.684, 6.193], [9.654, 1.856, 13.738], [5.155, 0.228, 9.079], [0.291, 10.341, 7.674], [3.583, 8.041, 5.557], [9.866, 8.601, 5.968], [5.073, 6.066, 6.122], [10.054, 2.414, 5.612], [1.074, 5.791, 9.47], [1.91, 4.955, 11.903], [5.4, 1.773, 8.878], [6.897, 2.118, 13.787], [5.875, 2.416, 5.33], [7.478, 7.368, 6.159], [3.532, 6.531, 6.161], [8.811, 2.454, 8.242], [5.766, 8.103, 10.995], [6.568, 6.095, 6.696], [8.948, 3.671, 9.272], [2.752, 0.116, 10.149], [3.236, 0.017, 14.447], [2.935, 6.519, 7.682], [3.513, 4.794, 9.55], [10.207, 0.818, 5.274], [3.209, 9.513, 6.145], [4.135, 3.559, 12.331], [10.4, 8.88, 11.419], [0.844, 10.114, 11.894], [1.964, 2.125, 11.827], [8.942, 1.124, 9.143], [2.65, 5.409, 5.348], [6.499, 6.269, 8.317], [6.017, 2.786, 9.848], [4.184, 0.282, 5.77], [2.167, 3.931, 5.889], [9.974, 5.064, 11.394], [8.343, 9.506, 7.786], [10.048, 2.59, 7.222], [7.687, 6.758, 9.296], [1.767, 0.705, 14.747], [9.527, 10.202, 8.684], [7.689, 5.522, 10.388], [0.786, 3.398, 5.185], [2.504, 3.542, 12.521], [2.21, 0.488, 11.683], [9.967, 9.253, 9.898], [4.46, 8.563, 10.079], [0.84, 5.854, 11.074], [2.064, 4.099, 7.523], [3.8, 9.757, 9.232], [4.533, 0.982, 14.83], [1.741, 9.798, 5.55], [8.734, 4.306, 10.742], [8.673, 8.107, 6.992], [3.147, 9.31, 7.747], [0.684, 7.43, 11.479], [6.303, 9.16, 12.108], [7.745, 9.674, 12.68], [3.262, 2.797, 5.484], [2.335, 5.307, 8.594], [7.124, 8.057, 10.032], [8.078, 0.632, 12.013], [8.244, 2.003, 12.881], [0.001, 9.838, 16.162], [0.245, 10.005, 6.084], [3.883, 2.742, 23.924], [4.978, 2.772, 20.285], [8.575, 1.071, 16.054], [1.441, 2.741, 23.985], [8.979, 1.022, 19.918], [2.591, 4.49, 23.559], [9.091, 7.99, 21.97], [6.672, 0.885, 15.45], [0.002, 6.24, 22.46], [9.132, 9.745, 23.92], [4.945, 6.291, 20.304], [2.394, 6.242, 20.028], [8.152, 6.895, 15.448], [5.223, 0.995, 18.46], [2.487, 9.764, 20.044], [9.131, 2.744, 23.923], [6.69, 2.742, 23.977], [2.59, 0.99, 23.558], [6.371, 0.993, 22.159], [10.175, 1.08, 18.405], [7.837, 4.492, 23.552], [3.503, 4.463, 19.904], [1.441, 9.738, 23.983], [0.004, 2.742, 22.454], [9.093, 0.998, 21.967], [1.051, 2.69, 18.608], [3.609, 1.006, 19.838], [0.622, 2.513, 16.431], [2.43, 2.703, 20.186], [8.939, 4.343, 15.344], [2.59, 7.989, 23.56], [3.401, 9.082, 15.166], [1.048, 6.212, 18.43], [5.252, 6.242, 22.45], [6.366, 4.493, 22.16], [7.837, 7.991, 23.552], [4.872, 4.516, 18.423], [6.062, 2.911, 18.395], [3.843, 0.993, 21.973], [7.759, 2.664, 19.496], [6.69, 6.243, 23.976], [3.884, 9.745, 23.93], [8.886, 7.923, 19.803], [3.842, 7.996, 21.973], [3.477, 8.01, 19.913], [7.84, 0.993, 23.55], [1.119, 0.991, 22.169], [0.006, 9.74, 22.454], [10.219, 6.243, 20.225], [8.879, 4.524, 19.669], [2.281, 7.924, 18.143], [5.253, 2.742, 22.451], [7.7, 6.151, 19.995], [7.415, 7.945, 18.278], [10.226, 2.845, 20.296], [1.117, 4.493, 22.173], [1.443, 6.24, 23.991], [3.886, 6.242, 23.927], [10.172, 9.67, 20.305], [6.691, 9.743, 23.978], [4.791, 8.024, 18.326], [4.971, 9.685, 20.35], [9.088, 4.498, 21.968], [3.839, 4.496, 21.97], [9.132, 6.241, 23.932], [7.729, 9.978, 19.676], [1.119, 7.986, 22.171], [6.084, 9.616, 18.613], [5.252, 9.743, 22.454], [6.122, 6.271, 18.57], [7.399, 4.709, 17.856], [6.368, 7.993, 22.161], [5.612, 6.289, 16.578], [3.596, 7.378, 16.398], [1.602, 6.152, 16.371], [6.524, 9.818, 16.675], [6.214, 4.829, 14.386], [9.054, 8.739, 12.315], [0.598, 4.47, 15.498], [10.19, 4.561, 18.156], [2.328, 3.661, 14.137], [2.326, 1.126, 18.23], [7.373, 5.262, 15.755], [5.18, 4.721, 10.771], [8.503, 8.773, 16.317], [6.057, 2.642, 16.376], [5.384, 6.672, 11.542], [10.425, 1.081, 15.411], [3.279, 10.482, 12.779], [0.989, 9.766, 18.365], [7.629, 9.809, 14.284], [8.2, 3.267, 11.835], [10.063, 7.866, 18.164], [4.815, 3.215, 14.447]]}, "structure_after_r2SCAN": {"cell_angstrom": [10.5, 10.5, 29.0], "elements": "O O O O O Si Si O O O O O O O Si O O Si O O O Si Si Si Si O O Si O O O Si O Si O O O O O O O Si O O O Si O Si O O Si Si O O Si O Si O O Si Si O O O Si O Si O O Si O Si O O O O Hf Hf O Hf Hf O O O O O O O O Hf O O Hf Hf O Hf O Hf Hf O O O Hf O Hf Hf O Hf O Hf O O O O Hf O Hf Hf O Hf O Hf O Hf O O O O O O O O O O O O O O O Hf Hf Hf O O O Y O O O O Y O O O Nb Y Y O O Nb O Y O O O Y", "tags": "0001000011000001111000010111010011111001001001101011111011010011100111102112122122111112222121222111112112221121221212221112111222121122212121121111111111111111111111", "positions_angstrom": [[8.595, 2.858, 5.009], [7.49, 2.323, 7.32], [4.572, 2.184, 7.604], [1.892, 4.478, 18.105], [8.938, 7.068, 8.261], [7.246, 3.088, 5.91], [4.482, 1.883, 6.015], [7.182, 4.684, 6.193], [9.496, 1.952, 13.621], [5.075, 0.257, 9.138], [0.291, 10.341, 7.674], [3.583, 8.041, 5.557], [9.866, 8.601, 5.968], [5.073, 6.066, 6.122], [10.054, 2.414, 5.612], [1.048, 5.823, 9.421], [1.899, 5.021, 11.831], [5.321, 1.796, 8.928], [6.717, 2.129, 13.622], [5.875, 2.416, 5.33], [7.478, 7.368, 6.159], [3.532, 6.531, 6.161], [8.811, 2.454, 8.242], [5.695, 8.131, 10.954], [6.568, 6.095, 6.696], [8.895, 3.706, 9.232], [2.632, 0.145, 10.086], [3.04, 0.113, 14.352], [2.935, 6.519, 7.682], [3.505, 4.804, 9.564], [10.207, 0.818, 5.274], [3.209, 9.513, 6.145], [3.996, 3.51, 12.284], [10.321, 8.889, 11.402], [0.736, 10.145, 11.852], [1.792, 2.177, 11.707], [8.968, 1.132, 9.147], [2.65, 5.409, 5.348], [6.499, 6.269, 8.317], [5.958, 2.824, 9.863], [4.184, 0.282, 5.77], [2.167, 3.931, 5.889], [9.978, 5.016, 11.355], [8.343, 9.506, 7.786], [10.048, 2.59, 7.222], [7.662, 6.807, 9.287], [1.569, 0.781, 14.611], [9.527, 10.202, 8.684], [7.711, 5.609, 10.398], [0.786, 3.398, 5.185], [2.371, 3.558, 12.434], [2.078, 0.543, 11.608], [9.936, 9.213, 9.863], [4.362, 8.574, 10.081], [0.796, 5.882, 11.022], [2.064, 4.099, 7.523], [3.723, 9.777, 9.242], [4.324, 1.072, 14.756], [1.741, 9.798, 5.55], [8.692, 4.343, 10.701], [8.673, 8.107, 6.992], [3.147, 9.31, 7.747], [0.596, 7.436, 11.47], [6.215, 9.211, 12.042], [7.657, 9.73, 12.591], [3.262, 2.797, 5.484], [2.335, 5.307, 8.594], [7.041, 8.107, 9.97], [7.993, 0.668, 11.888], [8.09, 2.041, 12.77], [-0.24, 9.902, 15.994], [0.245, 10.005, 6.084], [3.55, 2.82, 23.728], [4.676, 2.844, 20.093], [8.372, 1.204, 15.936], [1.109, 2.819, 23.788], [8.695, 1.097, 19.72], [2.258, 4.568, 23.363], [8.758, 8.068, 21.774], [6.49, 0.981, 15.31], [-0.33, 6.318, 22.264], [8.799, 9.823, 23.724], [4.634, 6.371, 20.097], [2.082, 6.315, 19.843], [7.82, 6.979, 15.272], [4.926, 1.077, 18.25], [2.188, 9.836, 19.859], [8.798, 2.823, 23.726], [6.357, 2.82, 23.781], [2.257, 1.068, 23.362], [6.038, 1.071, 21.963], [9.902, 1.158, 18.206], [7.504, 4.57, 23.355], [3.203, 4.541, 19.71], [1.108, 9.817, 23.787], [-0.329, 2.82, 22.258], [8.761, 1.077, 21.77], [0.767, 2.77, 18.433], [3.313, 1.075, 19.64], [0.409, 2.613, 16.272], [2.133, 2.78, 19.996], [8.691, 4.461, 15.166], [2.257, 8.067, 23.364], [3.184, 9.164, 15.03], [0.752, 6.289, 18.254], [4.92, 6.321, 22.254], [6.034, 4.571, 21.964], [7.505, 8.069, 23.356], [4.588, 4.576, 18.237], [5.78, 2.979, 18.246], [3.51, 1.071, 21.776], [7.471, 2.74, 19.309], [6.358, 6.321, 23.78], [3.551, 9.823, 23.734], [8.576, 7.997, 19.616], [3.509, 8.074, 21.777], [3.183, 8.081, 19.718], [7.507, 1.071, 23.354], [0.786, 1.069, 21.972], [-0.327, 9.818, 22.257], [9.907, 6.327, 20.023], [8.585, 4.604, 19.474], [1.982, 7.992, 17.96], [4.92, 2.82, 22.255], [7.389, 6.218, 19.808], [7.106, 8.012, 18.107], [9.921, 2.924, 20.1], [0.784, 4.571, 21.977], [1.11, 6.318, 23.794], [3.553, 6.321, 23.73], [9.856, 9.746, 20.106], [6.358, 9.821, 23.782], [4.497, 8.085, 18.108], [4.671, 9.754, 20.139], [8.755, 4.576, 21.771], [3.506, 4.574, 21.774], [8.799, 6.32, 23.735], [7.43, 10.083, 19.431], [0.786, 8.065, 21.975], [5.78, 9.691, 18.399], [4.919, 9.821, 22.258], [5.824, 6.338, 18.375], [7.126, 4.797, 17.667], [6.036, 8.071, 21.965], [5.297, 6.295, 16.366], [3.3, 7.432, 16.207], [1.309, 6.234, 16.181], [6.297, 9.892, 16.484], [5.994, 4.831, 14.155], [8.953, 8.764, 12.259], [0.339, 4.545, 15.327], [9.907, 4.635, 17.967], [2.147, 3.707, 14.04], [2.045, 1.197, 18.041], [7.092, 5.323, 15.561], [5.142, 4.722, 10.868], [8.27, 8.819, 16.18], [5.863, 2.74, 16.222], [5.345, 6.702, 11.521], [10.21, 1.154, 15.295], [3.161, 10.569, 12.69], [0.705, 9.835, 18.2], [7.534, 9.905, 14.182], [8.068, 3.327, 11.754], [9.755, 7.943, 17.969], [4.529, 3.294, 14.456]]}, "run_times": ["melt and quench of 2 cells with the learned potential PET-MAD, 64 runs (166 atoms): 2,129 to 5,341 s each on 4 vCPUs (AMD EPYC, Intel Xeon).", "r²SCAN relaxation, 128 runs (166 atoms): 112 to 781 s each on 16 vCPUs (AMD EPYC, Intel Xeon).", "HSE06 single point, 4 runs (166 atoms): 390 to 720 s each on 16 vCPUs (AMD EPYC, Intel Xeon)."]}